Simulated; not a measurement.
{"formula": "CaCoPt2Si2", "space_group": "Cmmm", "property": "plasma frequency and Fermi velocity", "method": {"name": "r²SCAN", "program": "The DFT code and BoltzTraP2 26.3.1", "known_error": "In our tests on 28 metals, its plasma frequencies missed the measured ones by 13% in the median and were mostly too high, most of all in the magnets Fe and FeSn, at 1.7 and 2.6 times the measured."}, "notes": ["BoltzTraP2 interpolated the bands from 372 irreducible k-points. The sums over the Fermi surface are at 300 K, without spin–orbit coupling. The plasma frequency is Drude's, unscreened. All electrons are taken to have one mean free path λ, which isn't calculated. Correlations that make electrons heavier are left out.", "The remaining notes are on the crystal's structure and ground state.", "r²SCAN puts the magnetic metals Cr, Fe and Co too low in energy beside many of their compounds, so one that has been made can seem unstable, most of all where that element is among its competing phases."], "values": {"plasma_frequency_eV": 5.9, "rms_fermi_velocity_1e5_m_per_s": 7.96, "resistivity_times_mean_free_path_1e-16_ohm_m2": 12.5, "lowest_plasma_frequency_eV": 3.6, "highest_plasma_frequency_eV": 8.81, "resistivity_times_mean_free_path_along_best_axis_1e-16_ohm_m2": 6.21, "resistivity_times_mean_free_path_along_worst_axis_1e-16_ohm_m2": 28.6}, "structure": {"cell": {"a": 5.554, "b": 9.104, "c": 3.689}, "sites": [["Ca", "2a", 0, 0, 0], ["Co", "2c", 0.5, 0, 0.5], ["Pt", "4f", 0.25, 0.25, 0.5], ["Si", "4i", 0, 0.3559, 0]], "relaxed_in": "r²SCAN", "starting_structure": "a calculated one, made by putting other elements into a structure from the Materials Project or the Crystallography Open Database and relaxing it with the learned potential PET-OMat"}, "ground_state": {"method": "r²SCAN", "program": "dft", "energy_above_hull_meV_per_atom": 53, "magnetic_order": "none"}, "notes_on_the_results": {"notes": ["The plasma frequency is 8.81 eV along c, 3.76 along a and 3.60 along b, with a root mean square of 5.90. On their own k-mesh, these sums have 0.33 states per eV and atom at the Fermi level.", "The resistivity times λ is 6.21 × 10⁻¹⁶ Ω m² along c, 23.1 along a and 28.6 along b, with a harmonic mean of 12.5."]}, "run_times": {"this_property": ["r²SCAN single point with band energies, 2 runs (6 atoms, 480 k-points): 23 s (bands at 150 k-points) and 28 s (bands at 320 k-points) on 4 vCPUs (AMD EPYC).", "r²SCAN single point with band energies (6 atoms, 480 k-points, bands at 372 k-points): 10 s on 16 vCPUs (AMD EPYC).", "BoltzTraP2, band interpolation and Boltzmann transport, 2 runs (6 atoms, 4 bands): 8 s (150 irreducible k-points) and 9 s (372 irreducible k-points) on 4 vCPUs (AMD EPYC).", "Together these used 7.2 vCPU-minutes."]}}